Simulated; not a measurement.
{"formula": "C14H10ClNO6", "space_group": "P-1", "property": "Bader charges", "method": {"name": "r²SCAN+rVV10, with Bader's analysis of the density", "program": "our DFT code", "known_error": "In our tests on over 100 crystals, our DFT code's and VASP's mean charges of an element differed by 0.01 e in the median, and by about 0.3 e at most, in perchlorates, where our DFT code's match a calculation with all the electrons."}, "notes": ["Sites are numbered by element in the order of the structure's list, and are given only where an element's atoms differ by 0.05 e or more.", "A Bader charge is not an oxidation state: in a salt it's usually smaller, and in an alloy it also counts how the atoms share the space.", "Our own script averages the atoms' charges, and gives any maximum of the density on a bond between two like atoms of a non-metal or metalloid to those atoms.", "The remaining notes are on the crystal's structure and ground state.", "In a crystal of molecules, the gap in r²SCAN+rVV10 was typically 35 to 45% narrower than by G₀W₀ in our tests."], "values": {"mean_charges_e": {"C": 0.42, "H": 0.31, "O": -1.22, "N": -1.33, "Cl": -0.24}, "charges_of_unlike_sites_e": {"C1": 0.01, "C2": 0.06, "C3": 0.08, "C4": 0.59, "C5": 0.53, "C6": 0.03, "C7": 0.42, "C8": 0.0, "C9": -0.02, "C10": 1.57, "C11": 0.04, "C12": 0.42, "C13": -0.04, "C14": 2.11, "H1": 0.64, "H2": 0.11, "H3": 0.65, "H4": 0.09, "H5": 0.09, "H6": 0.53, "H7": 0.66, "H8": 0.12, "H9": 0.08, "H10": 0.11, "O1": -1.21, "O2": -1.23, "O3": -1.26, "O4": -1.27, "O5": -1.23, "O6": -1.14}, "mean_basin_volumes_Å3": {"C": 9.0, "H": 4.5, "O": 16.3, "N": 14.5, "Cl": 29.4}}, "structure": {"cell": {"a": 6.675, "b": 7.93, "c": 13.359, "alpha": 79.47, "beta": 88.56, "gamma": 66.54}, "sites": [["C", "2i", 0.0125, 0.0039, 0.1556], ["C", "2i", 0.0518, 0.7181, 0.6514], ["C", "2i", 0.0595, 0.5902, 0.7395], ["C", "2i", 0.0928, 0.874, 0.2456], ["C", "2i", 0.137, 0.0976, 0.1089], ["C", "2i", 0.214, 0.7854, 0.6285], ["C", "2i", 0.2461, 0.527, 0.8026], ["C", "2i", 0.3021, 0.8347, 0.2885], ["C", "2i", 0.3447, 0.0615, 0.1503], ["C", "2i", 0.3864, 0.6959, 0.3809], ["C", "2i", 0.3999, 0.7211, 0.6933], ["C", "2i", 0.4115, 0.5896, 0.7781], ["C", "2i", 0.4244, 0.9311, 0.2387], ["C", "2i", 0.4775, 0.6212, 0.0796], ["H", "2i", 0.0465, 0.7032, 0.3514], ["H", "2i", 0.0689, 0.4596, 0.244], ["H", "2i", 0.09, 0.7517, 0.9952], ["H", "2i", 0.1473, 0.9686, 0.8763], ["H", "2i", 0.1958, 0.8873, 0.5597], ["H", "2i", 0.2374, 0.3275, 0.9351], ["H", "2i", 0.3724, 0.4361, 0.5217], ["H", "2i", 0.4144, 0.1007, 0.7291], ["H", "2i", 0.4388, 0.1362, 0.1121], ["H", "2i", 0.4709, 0.2304, 0.3236], ["O", "2i", 0.0344, 0.211, 0.7113], ["O", "2i", 0.0622, 0.2277, 0.0225], ["O", "2i", 0.2803, 0.6064, 0.4243], ["O", "2i", 0.3577, 0.7215, 0.0059], ["O", "2i", 0.4196, 0.3317, 0.583], ["O", "2i", 0.4177, 0.5031, 0.1498], ["N", "2i", 0.3196, 0.3976, 0.8929], ["Cl", "2i", 0.1657, 0.2086, 0.4375]], "relaxed_in": "r²SCAN+rVV10", "starting_structure": "a measured one from the Crystallography Open Database"}, "ground_state": {"method": "r²SCAN+rVV10", "program": "our DFT code", "energy_above_hull_meV_per_atom": 209, "magnetic_order": "none"}, "notes_on_the_results": {"notes": ["The basins leave out 2% of the cell, where the density is under 0.001 electrons per bohr³."]}, "run_times": {"this_property": ["Our DFT code, r²SCAN+rVV10 single point with Bader charges (64 atoms, 80 k-points): 76 s on 16 vCPUs (Intel Xeon)."]}}